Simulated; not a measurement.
{"formula": "Ta2MoO6", "space_group": "P-31m", "property": "relaxed structure and formation energy", "method": {"name": "r²SCAN+U (U = 2.7 eV on Mo)", "program": "dft", "known_error": "On oxides and halides with a U in our tests, it missed measured formation enthalpies by 0.03 eV per atom and volumes by 1% on average. Its competing phases and elements may have used any of our builds. Put on one zero, their energies agreed within 0.13 meV per atom in nine of ten, but about one magnetic run in fifty ended in another state."}, "notes": ["A learned potential took the relaxation's first steps, and DFT finished it. No distortion of lower symmetry was looked for, except any that an order of spins or orbitals brings, so the crystal may be unstable against one.", "The values with spin–orbit coupling rest on a further run, with no atom moved and the spins started along c. All the others leave it out.", "The hull is built from a list of measured and predicted phases of these elements, in the same method. Most of those were relaxed by a learned potential and then loosely by DFT, which in a few left the potential's cell as it was.", "The energies of the metals with a U, and of O₂, F₂ and Cl₂, each have a shift that is fitted to measured formation enthalpies.", "The formation energy is relative to bcc Ta, Mo's fitted energy and O₂'s fitted energy.", "Its gap is called direct or indirect in the zone of the magnetic cell, which is twice as large as the crystal's primitive cell and folds its bands.", "The gap in r²SCAN+U may be too narrow, but a U on Mo or W can also open a gap in a crystal that is really a metal.", "r²SCAN+U can choose the wrong magnetic order, or give one to a crystal that really has none."], "caution": "Some of these results are doubtful; see the notes after them.", "structure": {"cell": {"a": 5.174, "c": 4.626}, "sites": [["Ta", "2c", "1/3", "2/3", 0], ["Mo", "1b", 0, 0, 0.5], ["O", "6k", 0.3443, 0, 0.2362]], "relaxed_in": "r²SCAN+U (U = 2.7 eV on Mo)", "before_relaxation": {"source": "a calculated one from the Alexandria database", "space_group": "P-31m", "cell": {"a": 5.242, "c": 4.712}, "sites": [["Ta", "2c", "1/3", "2/3", 0], ["Mo", "1b", 0, 0, 0.5], ["O", "6k", 0.347, 0, 0.2314]]}}, "values": {"formation_energy_eV_per_atom": -2.725, "energy_above_hull_meV_per_atom": 143, "band_gap_eV": 0.25, "gap_is_direct": false, "least_direct_gap_eV": 0.6, "density_g_per_cm3": 8.58, "volume_Å3_per_atom": 11.91, "magnetic_order": "antiferromagnetic", "kind_of_order_is_decided_in_this_method": true, "net_moment_μB_per_formula_unit": 0.0, "formation_energy_with_spin_orbit_eV_per_atom": -2.721, "band_gap_with_spin_orbit_eV": 0.24, "dimensions_of_bonding": 3, "is_polar": false, "nearest_neighbours_Å": {"Ta–O": 2.02, "Mo–O": 2.16}, "neighbours": {"Ta": "6 O at 2.02 Å [TaO₆ octahedron, angles 85 to 93°]", "Mo": "6 O at 2.16 Å [MoO₆ octahedron]", "O": "2 Ta at 2.02 Å and 1 Mo at 2.16 Å"}, "shortest_distances_of_other_pairs_Å": {"Ta–Ta": 2.99, "Ta–Mo": 3.78}, "lowest_mixture_of_other_formulas": [{"formula": "Ta2O5", "space_group": "C2/c", "share_of_atoms": 0.518, "formation_energy_eV_per_atom": -3.196, "structure_is_by_analogy": true}, {"formula": "TaMoO4", "space_group": "P-42_1m", "share_of_atoms": 0.444, "formation_energy_eV_per_atom": -2.725, "structure_is_from": "our own calculations"}, {"formula": "Mo", "share_of_atoms": 0.037}], "energy_above_that_mixture_meV_per_atom": 143}, "notes_on_the_results": {"notes": ["Through its 6 O, Ta shares edges with 3 Ta, and corners with 6 Mo. Through its 6 O, Mo shares corners with 12 Ta.", "Another structure of this formula, one built by analogy with a form of CrTa₂O₆, in space group P4_2/mnm, lies 64 meV per atom below the crystal. That structure has a formation energy of −2.789 eV per atom and 11.9 Å³ per atom, and is listed with 18 atoms in its primitive cell. On its own mesh of k-points, that structure's gap is 0.9 eV in r²SCAN+U (a full calculation may find another magnetic order, and a gap that differs by about 1 eV).", "The lowest calculated mixture of competing phases rests on the fitted energy of Mo, with which that metal's compounds are usually off by 0.1 eV for each of its atoms, and seldom by over 0.3. Alloys and other metal-rich compounds of Mo are left out in r²SCAN+U, and one of them might lower the mixture.", "In its magnetic order, a distortion strains the crystal by up to 1.6% and shifts atoms by up to 0.08 Å, which is averaged out in the structure that is given. Before that averaging, Mo has 6 O (2 at 2.14 and 4 at 2.17 Å).", "Occupations of the d shells' natural orbitals, out of 1 for each spin, with U = 2.7 eV on Mo: Mo, majority 0.98 × 2, 0.97, 0.33, 0.26 and minority 0.23, 0.22, 0.09, 0.07 × 2.", "The electrons with a U may settle in several states, and this is the lowest that a search found in this cell."]}, "run_times": {"relaxation_and_ground_state": ["The learned potential PET-MAD, first guess at the structure, which DFT may not use (9 atoms): 11 s on 4 vCPUs (AMD EPYC).", "r²SCAN+U single point, 24 runs: from 5 s (9 atoms, 252 k-points, light settings) to 15 s (9 atoms, 96 k-points, spin-polarised) on 4 vCPUs, summing to 4.2 min.", "r²SCAN+U single point, 20 runs (spin-polarised): from 6 s (18 atoms, 144 k-points, light settings) to 2.5 min (36 atoms, 384 k-points) on 16 vCPUs (AMD EPYC), summing to 9.2 min.", "r²SCAN+U search for the lowest filling of the orbitals, 3 runs (spin-polarised, light settings): from 6 s (9 atoms, 36 k-points) to 26 s (18 atoms, 12 k-points) on 4 vCPUs (Intel Xeon), summing to 38 s.", "r²SCAN+U relaxation, 8 runs (spin-polarised): from 12 s (18 atoms, 96 k-points, 8 steps) to 66 s (36 atoms, 96 k-points, 11 steps) on 16 vCPUs (AMD EPYC), summing to 3.9 min.", "r²SCAN+U single point with band energies, 4 runs (18 atoms, spin-polarised): from 6 s (168 k-points, bands at 11 k-points) to 19 s (168 k-points, bands at 190 k-points) on 16 vCPUs (AMD EPYC), summing to 43 s.", "r²SCAN+U+SOC single point with band energies (18 atoms, 60 k-points, bands at 13 k-points): 81 s on 16 vCPUs (AMD EPYC).", "Together these used 4.4 vCPU-hours."]}}